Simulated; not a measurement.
{"formula": "Bi2O3", "space_group": "P-42_1c", "property": "core-level binding energy in X-ray photoemission", "of": {"line": "O 1s"}, "method": {"name": "HSE06 without the valence electrons' spin–orbit coupling, with a core electron taken out of one atom in a supercell of 40 atoms, and the valence electrons relaxed (ΔSCF)", "program": "dft", "known_error": "In our tests without moments, this calculation in HSE06 missed 25 measured lines of B to Ti by 0.45 eV on average, mostly on the low side."}, "notes": ["The hole leaves the supercell charged. The DFT code adds 0.41 eV for its periodic images, with the electrons' permittivity of 5.7 to 5.8 that it gives in r²SCAN.", "Counted from the valence band's top, an energy tells as much of that top as of the atom's charge, and a spectrum that is counted from the Fermi level would lie higher.", "The sites of O are numbered as the structure lists them, and a value without a site is the mean over its atoms.", "The energies are the calculation's own, with no measured line to set their scale. In the supercell, the DFT code's search for a lower state of the electrons was off. Satellites, vibrations and surfaces are left out.", "The remaining notes are on the crystal's structure and ground state.", "A real form can lie above another if it is made at high pressure or temperature. DFT can also misrank two forms, as r²SCAN puts rutile above anatase, and hcp Co above bcc.", "With spin–orbit coupling a gap in r²SCAN is usually too narrow, so it needn't be nearer the real one than the gap without."], "values": {"binding_energy_from_the_valence_band_top_eV": 526.68, "binding_energy_from_the_valence_band_top_by_site_eV": {"O1": 527.1, "O2": 526.48}, "counted_from": "the valence band's top"}, "structure": {"cell": {"a": 7.851, "c": 5.637}, "sites": [["Bi", "8e", 0.0271, 0.2586, 0.243], ["O", "4d", 0, 0.5, 0.4018], ["O", "8e", 0.1794, 0.2111, 0.5467]], "relaxed_in": "r²SCAN", "starting_structure": "a measured one from the Crystallography Open Database"}, "ground_state": {"method": "r²SCAN", "program": "dft", "energy_above_hull_meV_per_atom": 8, "magnetic_order": "none"}, "notes_on_the_results": {"notes": ["The same calculation in plain r²SCAN gives a mean of 527.89 eV. Part of that difference is the core's own, and alike in all of the element's crystals.", "The remaining notes are on the crystal's structure and ground state.", "The crystal lies 8 meV per atom above another structure of this formula, a measured one (COD 1526458) in space group P2_1/c.", "Without spin–orbit coupling, a wide gap in r²SCAN of an oxide of Bi is typically within about 10% of the measured edge of absorption."]}, "run_times": {"this_property": ["HSE06 single point (20 atoms, 16 k-points): 16 s on 16 vCPUs (AMD EPYC).", "r²SCAN DFPT permittivity and Born charges with their ground state (20 atoms, 54 k-points, 54-point k-mesh for the density and further k-points of its own for the field's response): 15 s on 16 vCPUs (AMD EPYC).", "pydefect, image-charge correction: 2 s on 4 vCPUs (AMD EPYC).", "HSE06 ΔSCF core-level binding energy from a ground state and a spin-polarised core-hole run (40 atoms, 2×2×2 k-mesh): 13 min on 16 vCPUs (AMD EPYC).", "HSE06 ΔSCF core-level binding energy from a ground state and a spin-polarised core-hole run (40 atoms, 2×2×2 k-mesh): 9.9 min on 32 vCPUs (Intel Xeon).", "r²SCAN single point (20 atoms, 16 k-points): 5 s on 4 vCPUs (AMD EPYC).", "r²SCAN ΔSCF core-level binding energy from a ground state and a spin-polarised core-hole run, 2 runs (40 atoms, 2×2×2 k-mesh): 30 to 37 s each on 16 vCPUs (AMD EPYC).", "Together these used 9.2 vCPU-hours."]}}